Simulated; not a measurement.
{"series": "A free film of ZrO2 with faces that come from the fluorite cube's {110}, 8 layers of cations thick, at its crystal's own lattice, with 2 × (O replaced by 2 F) on each face of the cell", "what_changes": "the phase and its face", "about": "These values are gathered from the members' own records, and the series may have further members that aren't given here. A pair of members is compared in the methods that have both. The methods disagree on it if two put it in opposite orders, each by more than any stated margin, and it's otherwise too close to tell if one is within that margin. Signs are counted likewise. A percentage is null where the mean size is within the margin. Agreement between methods doesn't show that they're right.", "quantities": [{"quantity": "the mean surface energy of its two faces, against free HF and H2O at 0 K, in J/m²", "methods_and_checks": ["Single points, in VASP unless another code is named, on r²SCAN+rVV10 structures that the learned potential PET-MAD searched, at 0 K with static nuclei. One-shot HSE06 is HSE06's energy and levels on r²SCAN+rVV10's orbitals, without self-consistency. It hasn't been checked against measurements. A search with twice the effort, from another seed, found a lower form, by over 0.02 J/m², in 3 of 34 films with an ending or moved ions that keep their phase. The largest gain was 0.09 J/m², or 8% of their mean surface energy. The records give the forms so found, but a film with no such start may have missed as much."], "members": [{"member": "monoclinic (P2₁/c), (-101)", "r²SCAN+rVV10": -0.417, "r²SCAN": -0.568, "PBEsol": -0.45, "LDA": -0.493, "one-shot HSE06": -0.498}, {"member": "monoclinic (P2₁/c), (011)", "r²SCAN+rVV10": -0.377, "r²SCAN": -0.557, "PBEsol": -0.455, "LDA": -0.43, "one-shot HSE06": -0.539}, {"member": "monoclinic (P2₁/c), (110)", "r²SCAN+rVV10": -0.253, "r²SCAN": -0.429, "PBEsol": -0.344, "LDA": -0.318, "one-shot HSE06": -0.407}, {"member": "polar orthorhombic (Pca2₁), (011)", "note": "A film that we count as having left this phase is 0.04 J/m² lower in r²SCAN+rVV10. Its faces have over 11 μC/cm² of uncancelled charge. The bare film that its change counts from is only metastable, 0.37 J/m² over one that has left the phase, in r²SCAN+rVV10."}, {"member": "polar orthorhombic (Pca2₁), (101)", "note": "A film that we count as having left this phase is 0.26 J/m² lower in r²SCAN+rVV10. Its faces have over 11 μC/cm² of uncancelled charge. Any faces with which it leaves its phase are passed over, so its faces needn't be those that it has at other thicknesses. The bare film that its change counts from is only metastable, 0.24 J/m² over one that has left the phase, in r²SCAN+rVV10."}, {"member": "polar orthorhombic (Pca2₁), (110)", "r²SCAN+rVV10": -0.387, "r²SCAN": -0.583, "PBEsol": -0.474, "LDA": -0.437, "one-shot HSE06": -0.575}, {"member": "tetragonal (P4₂/nmc), (100)", "note": "A film that we count as having left this phase is 0.08 J/m² lower in r²SCAN+rVV10.", "r²SCAN+rVV10": -0.311, "r²SCAN": -0.503, "PBEsol": -0.409, "LDA": -0.384, "one-shot HSE06": -0.483}, {"member": "tetragonal (P4₂/nmc), (112)", "note": "A film that we count as having left this phase is 0.02 J/m² lower in r²SCAN+rVV10. The bare film that its change counts from is only metastable, 0.11 J/m² over one that has left the phase, in r²SCAN+rVV10.", "r²SCAN+rVV10": -0.455, "r²SCAN": -0.656, "PBEsol": -0.537, "LDA": -0.474, "one-shot HSE06": -0.655}], "agreement": {"margin": 0.02, "all methods": {"on_each_member's_sign": {"agree": 6, "disagree": 0}, "on_each_pair's_order": {"agree": 10, "disagree": 2, "too_close_to_tell": 3}}, "r²SCAN against r²SCAN+rVV10": {"on_each_member's_sign": {"agree": 6, "disagree": 0}, "on_each_pair's_order": {"agree": 12, "disagree": 0, "too_close_to_tell": 3}, "mean_difference": -0.183, "mean_absolute_difference_as_percent_of_the_mean_size": 49.8, "mean_absolute_difference_in_changes_between_members_as_percent_of_their_mean_size": 24.1}, "PBEsol against r²SCAN+rVV10": {"on_each_member's_sign": {"agree": 6, "disagree": 0}, "on_each_pair's_order": {"agree": 12, "disagree": 1, "too_close_to_tell": 2}, "mean_difference": -0.0782, "mean_absolute_difference_as_percent_of_the_mean_size": 21.3, "mean_absolute_difference_in_changes_between_members_as_percent_of_their_mean_size": 27.6}, "LDA against r²SCAN+rVV10": {"on_each_member's_sign": {"agree": 6, "disagree": 0}, "on_each_pair's_order": {"agree": 13, "disagree": 0, "too_close_to_tell": 2}, "mean_difference": -0.056, "mean_absolute_difference_as_percent_of_the_mean_size": 15.3, "mean_absolute_difference_in_changes_between_members_as_percent_of_their_mean_size": 27.4}, "one-shot HSE06 against r²SCAN+rVV10": {"on_each_member's_sign": {"agree": 6, "disagree": 0}, "on_each_pair's_order": {"agree": 11, "disagree": 2, "too_close_to_tell": 2}, "mean_difference": -0.16, "mean_absolute_difference_as_percent_of_the_mean_size": 43.5, "mean_absolute_difference_in_changes_between_members_as_percent_of_their_mean_size": 52.8}}}, {"quantity": "the film's energy over the compound's usual crystal, against free HF and H2O at 0 K, in meV per cation", "methods_and_checks": ["Single points, in VASP unless another code is named, on r²SCAN+rVV10 structures that the learned potential PET-MAD searched, at 0 K with static nuclei. One-shot HSE06 is HSE06's energy and levels on r²SCAN+rVV10's orbitals, without self-consistency. It hasn't been checked against measurements. A search with twice the effort, from another seed, found a lower form, by over 0.02 J/m², in 3 of 34 films with an ending or moved ions that keep their phase. The largest gain was 0.09 J/m², or 8% of their mean surface energy. The records give the forms so found, but a film with no such start may have missed as much."], "members": [{"member": "monoclinic (P2₁/c), (-101)", "r²SCAN+rVV10": -115.0, "r²SCAN": -156.7, "PBEsol": -124.3, "LDA": -136.2, "one-shot HSE06": -137.4}, {"member": "monoclinic (P2₁/c), (011)", "r²SCAN+rVV10": -111.6, "r²SCAN": -164.9, "PBEsol": -134.6, "LDA": -127.4, "one-shot HSE06": -159.6}, {"member": "monoclinic (P2₁/c), (110)", "r²SCAN+rVV10": -76.1, "r²SCAN": -129.1, "PBEsol": -103.5, "LDA": -95.6, "one-shot HSE06": -122.5}, {"member": "polar orthorhombic (Pca2₁), (011)", "note": "A film that we count as having left this phase is 0.04 J/m² lower in r²SCAN+rVV10. Its faces have over 11 μC/cm² of uncancelled charge. The bare film that its change counts from is only metastable, 0.37 J/m² over one that has left the phase, in r²SCAN+rVV10.", "r²SCAN+rVV10": -15.8, "r²SCAN": -59.7, "PBEsol": -32.9, "LDA": -36.5, "one-shot HSE06": -47.2}, {"member": "polar orthorhombic (Pca2₁), (101)", "note": "A film that we count as having left this phase is 0.26 J/m² lower in r²SCAN+rVV10. Its faces have over 11 μC/cm² of uncancelled charge. Any faces with which it leaves its phase are passed over, so its faces needn't be those that it has at other thicknesses. The bare film that its change counts from is only metastable, 0.24 J/m² over one that has left the phase, in r²SCAN+rVV10.", "r²SCAN+rVV10": 0.5, "r²SCAN": -39.2, "PBEsol": -7.1, "LDA": -19.7, "one-shot HSE06": -18.3}, {"member": "polar orthorhombic (Pca2₁), (110)", "r²SCAN+rVV10": -77.4, "r²SCAN": -119.2, "PBEsol": -85.2, "LDA": -86.6, "one-shot HSE06": -104.2}, {"member": "tetragonal (P4₂/nmc), (100)", "note": "A film that we count as having left this phase is 0.08 J/m² lower in r²SCAN+rVV10.", "r²SCAN+rVV10": -30.0, "r²SCAN": -66.9, "PBEsol": -40.7, "LDA": -57.2, "one-shot HSE06": -44.5}, {"member": "tetragonal (P4₂/nmc), (112)", "note": "A film that we count as having left this phase is 0.02 J/m² lower in r²SCAN+rVV10. The bare film that its change counts from is only metastable, 0.11 J/m² over one that has left the phase, in r²SCAN+rVV10.", "r²SCAN+rVV10": -70.5, "r²SCAN": -109.6, "PBEsol": -76.3, "LDA": -82.1, "one-shot HSE06": -92.4}], "agreement": {"margin": 3.0, "all methods": {"on_each_member's_sign": {"agree": 7, "disagree": 0, "too_close_to_tell": 1}, "on_each_pair's_order": {"agree": 25, "disagree": 1, "too_close_to_tell": 2}}, "r²SCAN against r²SCAN+rVV10": {"on_each_member's_sign": {"agree": 7, "disagree": 0, "too_close_to_tell": 1}, "on_each_pair's_order": {"agree": 26, "disagree": 1, "too_close_to_tell": 1}, "mean_difference": -43.7, "mean_absolute_difference_as_percent_of_the_mean_size": 70.3, "mean_absolute_difference_in_changes_between_members_as_percent_of_their_mean_size": 13.7}, "PBEsol against r²SCAN+rVV10": {"on_each_member's_sign": {"agree": 7, "disagree": 0, "too_close_to_tell": 1}, "on_each_pair's_order": {"agree": 26, "disagree": 1, "too_close_to_tell": 1}, "mean_difference": -13.6, "mean_absolute_difference_as_percent_of_the_mean_size": 21.9, "mean_absolute_difference_in_changes_between_members_as_percent_of_their_mean_size": 17.9}, "LDA against r²SCAN+rVV10": {"on_each_member's_sign": {"agree": 7, "disagree": 0, "too_close_to_tell": 1}, "on_each_pair's_order": {"agree": 27, "disagree": 0, "too_close_to_tell": 1}, "mean_difference": -18.2, "mean_absolute_difference_as_percent_of_the_mean_size": 29.3, "mean_absolute_difference_in_changes_between_members_as_percent_of_their_mean_size": 13.2}, "one-shot HSE06 against r²SCAN+rVV10": {"on_each_member's_sign": {"agree": 7, "disagree": 0, "too_close_to_tell": 1}, "on_each_pair's_order": {"agree": 25, "disagree": 1, "too_close_to_tell": 2}, "mean_difference": -28.8, "mean_absolute_difference_as_percent_of_the_mean_size": 46.3, "mean_absolute_difference_in_changes_between_members_as_percent_of_their_mean_size": 28.2}}}, {"quantity": "the film's gap, in eV", "methods_and_checks": ["Single points, in VASP unless another code is named, on r²SCAN+rVV10 structures that the learned potential PET-MAD searched, at 0 K with static nuclei. One-shot HSE06 is HSE06's energy and levels on r²SCAN+rVV10's orbitals, without self-consistency. The crystals' ionisation energies in HSE06, one-shot or self-consistent, against 9 from photoemission on oxides and GaN: 7% off on average (our mark is 10%), and 3 are too large in size; the changes between them are 71% off (mark 50%), and 24 of 27 go the right way. This missed our marks. A search with twice the effort, from another seed, found a lower form, by over 0.02 J/m², in 3 of 34 films with an ending or moved ions that keep their phase. The largest gain was 0.09 J/m², or 8% of their mean surface energy. The records give the forms so found, but a film with no such start may have missed as much. One-shot gaps are wider than self-consistent ones by 10% in TiO2, 32% in CeO2, and within 5% of them in our other compounds that had both."], "members": [{"member": "monoclinic (P2₁/c), (-101)", "r²SCAN+rVV10": 4.31, "one-shot HSE06": 5.49}, {"member": "monoclinic (P2₁/c), (011)", "r²SCAN+rVV10": 4.31, "one-shot HSE06": 5.49}, {"member": "monoclinic (P2₁/c), (110)", "r²SCAN+rVV10": 4.37, "one-shot HSE06": 5.55}, {"member": "polar orthorhombic (Pca2₁), (011)", "note": "A film that we count as having left this phase is 0.04 J/m² lower in r²SCAN+rVV10. Its faces have over 11 μC/cm² of uncancelled charge. The bare film that its change counts from is only metastable, 0.37 J/m² over one that has left the phase, in r²SCAN+rVV10.", "r²SCAN+rVV10": 3.45, "one-shot HSE06": 4.7}, {"member": "polar orthorhombic (Pca2₁), (101)", "note": "A film that we count as having left this phase is 0.26 J/m² lower in r²SCAN+rVV10. Its faces have over 11 μC/cm² of uncancelled charge. Any faces with which it leaves its phase are passed over, so its faces needn't be those that it has at other thicknesses. The bare film that its change counts from is only metastable, 0.24 J/m² over one that has left the phase, in r²SCAN+rVV10.", "r²SCAN+rVV10": 3.48, "one-shot HSE06": 4.75}, {"member": "polar orthorhombic (Pca2₁), (110)", "r²SCAN+rVV10": 4.57, "one-shot HSE06": 5.79}, {"member": "tetragonal (P4₂/nmc), (100)", "note": "A film that we count as having left this phase is 0.08 J/m² lower in r²SCAN+rVV10.", "r²SCAN+rVV10": 4.74, "one-shot HSE06": 5.97}, {"member": "tetragonal (P4₂/nmc), (112)", "note": "A film that we count as having left this phase is 0.02 J/m² lower in r²SCAN+rVV10. The bare film that its change counts from is only metastable, 0.11 J/m² over one that has left the phase, in r²SCAN+rVV10.", "r²SCAN+rVV10": 4.8, "one-shot HSE06": 6.03}], "agreement": {"margin": 0.05, "one-shot HSE06 against r²SCAN+rVV10": {"on_each_member's_sign": {"agree": 8, "disagree": 0}, "on_each_pair's_order": {"agree": 26, "disagree": 0, "too_close_to_tell": 2}, "mean_difference": 1.22, "mean_absolute_difference_as_percent_of_the_mean_size": 28.6, "mean_absolute_difference_in_changes_between_members_as_percent_of_their_mean_size": 6.9}}}, {"quantity": "the crystal's ionisation energy through the film's faces, as their mean, in eV", "methods_and_checks": ["Single points, in VASP unless another code is named, on r²SCAN+rVV10 structures that the learned potential PET-MAD searched, at 0 K with static nuclei. One-shot HSE06 is HSE06's energy and levels on r²SCAN+rVV10's orbitals, without self-consistency. The crystals' ionisation energies in HSE06, one-shot or self-consistent, against 9 from photoemission on oxides and GaN: 7% off on average (our mark is 10%), and 3 are too large in size; the changes between them are 71% off (mark 50%), and 24 of 27 go the right way. This missed our marks. A search with twice the effort, from another seed, found a lower form, by over 0.02 J/m², in 3 of 34 films with an ending or moved ions that keep their phase. The largest gain was 0.09 J/m², or 8% of their mean surface energy. The records give the forms so found, but a film with no such start may have missed as much. One-shot gaps are wider than self-consistent ones by 10% in TiO2, 32% in CeO2, and within 5% of them in our other compounds that had both."], "members": [{"member": "monoclinic (P2₁/c), (-101)", "r²SCAN+rVV10": 8.56, "one-shot HSE06": 9.29}, {"member": "monoclinic (P2₁/c), (011)", "r²SCAN+rVV10": 9.57, "one-shot HSE06": 10.3}, {"member": "monoclinic (P2₁/c), (110)", "r²SCAN+rVV10": 9.66, "one-shot HSE06": 10.39}, {"member": "polar orthorhombic (Pca2₁), (011)", "note": "A film that we count as having left this phase is 0.04 J/m² lower in r²SCAN+rVV10. Its faces have over 11 μC/cm² of uncancelled charge. The bare film that its change counts from is only metastable, 0.37 J/m² over one that has left the phase, in r²SCAN+rVV10."}, {"member": "polar orthorhombic (Pca2₁), (101)", "note": "A film that we count as having left this phase is 0.26 J/m² lower in r²SCAN+rVV10. Its faces have over 11 μC/cm² of uncancelled charge. Any faces with which it leaves its phase are passed over, so its faces needn't be those that it has at other thicknesses. The bare film that its change counts from is only metastable, 0.24 J/m² over one that has left the phase, in r²SCAN+rVV10."}, {"member": "polar orthorhombic (Pca2₁), (110)", "r²SCAN+rVV10": 9.49, "one-shot HSE06": 10.24}, {"member": "tetragonal (P4₂/nmc), (100)", "note": "A film that we count as having left this phase is 0.08 J/m² lower in r²SCAN+rVV10.", "r²SCAN+rVV10": 9.82, "one-shot HSE06": 10.54}, {"member": "tetragonal (P4₂/nmc), (112)", "note": "A film that we count as having left this phase is 0.02 J/m² lower in r²SCAN+rVV10. The bare film that its change counts from is only metastable, 0.11 J/m² over one that has left the phase, in r²SCAN+rVV10.", "r²SCAN+rVV10": 9.45, "one-shot HSE06": 10.17}], "agreement": {"margin": 0.05, "one-shot HSE06 against r²SCAN+rVV10": {"on_each_member's_sign": {"agree": 6, "disagree": 0}, "on_each_pair's_order": {"agree": 14, "disagree": 0, "too_close_to_tell": 1}, "mean_difference": 0.73, "mean_absolute_difference_as_percent_of_the_mean_size": 7.7, "mean_absolute_difference_in_changes_between_members_as_percent_of_their_mean_size": 2.6}}}, {"quantity": "the energy of the change from the bare film, against free HF and H2O at 0 K, in eV for each (O replaced by 2 F)", "methods_and_checks": ["Single points, in VASP unless another code is named, on r²SCAN+rVV10 structures that the learned potential PET-MAD searched, at 0 K with static nuclei. One-shot HSE06 is HSE06's energy and levels on r²SCAN+rVV10's orbitals, without self-consistency. It hasn't been checked against measurements. A search with twice the effort, from another seed, found a lower form, by over 0.02 J/m², in 3 of 34 films with an ending or moved ions that keep their phase. The largest gain was 0.09 J/m², or 8% of their mean surface energy. The records give the forms so found, but a film with no such start may have missed as much."], "members": [{"member": "monoclinic (P2₁/c), (-101)", "r²SCAN+rVV10": -2.286, "r²SCAN": -2.245, "PBEsol": -1.978, "LDA": -2.22, "one-shot HSE06": -2.059}, {"member": "monoclinic (P2₁/c), (011)", "r²SCAN+rVV10": -2.579, "r²SCAN": -2.541, "PBEsol": -2.302, "LDA": -2.509, "one-shot HSE06": -2.398}, {"member": "monoclinic (P2₁/c), (110)", "r²SCAN+rVV10": -2.363, "r²SCAN": -2.311, "PBEsol": -2.065, "LDA": -2.263, "one-shot HSE06": -2.141}, {"member": "polar orthorhombic (Pca2₁), (011)", "note": "A film that we count as having left this phase is 0.04 J/m² lower in r²SCAN+rVV10. Its faces have over 11 μC/cm² of uncancelled charge. The bare film that its change counts from is only metastable, 0.37 J/m² over one that has left the phase, in r²SCAN+rVV10.", "r²SCAN+rVV10": -2.49, "r²SCAN": -2.434, "PBEsol": -2.198, "LDA": -2.434, "one-shot HSE06": -2.289}, {"member": "polar orthorhombic (Pca2₁), (101)", "note": "A film that we count as having left this phase is 0.26 J/m² lower in r²SCAN+rVV10. Its faces have over 11 μC/cm² of uncancelled charge. Any faces with which it leaves its phase are passed over, so its faces needn't be those that it has at other thicknesses. The bare film that its change counts from is only metastable, 0.24 J/m² over one that has left the phase, in r²SCAN+rVV10.", "r²SCAN+rVV10": -2.617, "r²SCAN": -2.557, "PBEsol": -2.302, "LDA": -2.58, "one-shot HSE06": -2.383}, {"member": "polar orthorhombic (Pca2₁), (110)", "r²SCAN+rVV10": -2.635, "r²SCAN": -2.595, "PBEsol": -2.321, "LDA": -2.505, "one-shot HSE06": -2.443}, {"member": "tetragonal (P4₂/nmc), (112)", "note": "A film that we count as having left this phase is 0.02 J/m² lower in r²SCAN+rVV10. The bare film that its change counts from is only metastable, 0.11 J/m² over one that has left the phase, in r²SCAN+rVV10.", "r²SCAN+rVV10": -2.729, "r²SCAN": -2.669, "PBEsol": -2.426, "LDA": -2.667, "one-shot HSE06": -2.525}], "agreement": {"margin": 0.03, "all methods": {"on_each_member's_sign": {"agree": 7, "disagree": 0}, "on_each_pair's_order": {"agree": 18, "disagree": 1, "too_close_to_tell": 2}}, "r²SCAN against r²SCAN+rVV10": {"on_each_member's_sign": {"agree": 7, "disagree": 0}, "on_each_pair's_order": {"agree": 19, "disagree": 0, "too_close_to_tell": 2}, "mean_difference": 0.0496, "mean_absolute_difference_as_percent_of_the_mean_size": 2.0, "mean_absolute_difference_in_changes_between_members_as_percent_of_their_mean_size": 6.1}, "PBEsol against r²SCAN+rVV10": {"on_each_member's_sign": {"agree": 7, "disagree": 0}, "on_each_pair's_order": {"agree": 18, "disagree": 0, "too_close_to_tell": 3}, "mean_difference": 0.301, "mean_absolute_difference_as_percent_of_the_mean_size": 11.9, "mean_absolute_difference_in_changes_between_members_as_percent_of_their_mean_size": 8.4}, "LDA against r²SCAN+rVV10": {"on_each_member's_sign": {"agree": 7, "disagree": 0}, "on_each_pair's_order": {"agree": 19, "disagree": 0, "too_close_to_tell": 2}, "mean_difference": 0.0744, "mean_absolute_difference_as_percent_of_the_mean_size": 2.9, "mean_absolute_difference_in_changes_between_members_as_percent_of_their_mean_size": 18.8}, "one-shot HSE06 against r²SCAN+rVV10": {"on_each_member's_sign": {"agree": 7, "disagree": 0}, "on_each_pair's_order": {"agree": 19, "disagree": 0, "too_close_to_tell": 2}, "mean_difference": 0.209, "mean_absolute_difference_as_percent_of_the_mean_size": 8.3, "mean_absolute_difference_in_changes_between_members_as_percent_of_their_mean_size": 12.5}}}, {"quantity": "the mean surface stress, in N/m", "methods_and_checks": ["Single points, in VASP unless another code is named, on r²SCAN+rVV10 structures that the learned potential PET-MAD searched, at 0 K with static nuclei. One-shot HSE06 is HSE06's energy and levels on r²SCAN+rVV10's orbitals, without self-consistency. It hasn't been checked against measurements. A search with twice the effort, from another seed, found a lower form, by over 0.02 J/m², in 3 of 34 films with an ending or moved ions that keep their phase. The largest gain was 0.09 J/m², or 8% of their mean surface energy. The records give the forms so found, but a film with no such start may have missed as much."], "members": [{"member": "monoclinic (P2₁/c), (-101)", "r²SCAN+rVV10": -0.31}, {"member": "monoclinic (P2₁/c), (011)", "r²SCAN+rVV10": -0.43}, {"member": "monoclinic (P2₁/c), (110)", "r²SCAN+rVV10": -0.3}, {"member": "polar orthorhombic (Pca2₁), (011)", "note": "A film that we count as having left this phase is 0.04 J/m² lower in r²SCAN+rVV10. Its faces have over 11 μC/cm² of uncancelled charge. The bare film that its change counts from is only metastable, 0.37 J/m² over one that has left the phase, in r²SCAN+rVV10."}, {"member": "polar orthorhombic (Pca2₁), (101)", "note": "A film that we count as having left this phase is 0.26 J/m² lower in r²SCAN+rVV10. Its faces have over 11 μC/cm² of uncancelled charge. Any faces with which it leaves its phase are passed over, so its faces needn't be those that it has at other thicknesses. The bare film that its change counts from is only metastable, 0.24 J/m² over one that has left the phase, in r²SCAN+rVV10."}, {"member": "polar orthorhombic (Pca2₁), (110)", "r²SCAN+rVV10": -0.85}, {"member": "tetragonal (P4₂/nmc), (100)", "note": "A film that we count as having left this phase is 0.08 J/m² lower in r²SCAN+rVV10.", "r²SCAN+rVV10": -0.01}, {"member": "tetragonal (P4₂/nmc), (112)", "note": "A film that we count as having left this phase is 0.02 J/m² lower in r²SCAN+rVV10. The bare film that its change counts from is only metastable, 0.11 J/m² over one that has left the phase, in r²SCAN+rVV10.", "r²SCAN+rVV10": -0.76}]}, {"quantity": "the vacuum's level beside the polarisation's negative face, over that beside its positive one, in eV", "methods_and_checks": ["Single points, in VASP unless another code is named, on r²SCAN+rVV10 structures that the learned potential PET-MAD searched, at 0 K with static nuclei. One-shot HSE06 is HSE06's energy and levels on r²SCAN+rVV10's orbitals, without self-consistency. It hasn't been checked against measurements. A search with twice the effort, from another seed, found a lower form, by over 0.02 J/m², in 3 of 34 films with an ending or moved ions that keep their phase. The largest gain was 0.09 J/m², or 8% of their mean surface energy. The records give the forms so found, but a film with no such start may have missed as much."], "members": [{"member": "polar orthorhombic (Pca2₁), (011)", "note": "A film that we count as having left this phase is 0.04 J/m² lower in r²SCAN+rVV10. Its faces have over 11 μC/cm² of uncancelled charge. The bare film that its change counts from is only metastable, 0.37 J/m² over one that has left the phase, in r²SCAN+rVV10.", "r²SCAN+rVV10": 1.45, "r²SCAN": 1.45, "PBEsol": 1.3, "LDA": 1.32}, {"member": "polar orthorhombic (Pca2₁), (101)", "note": "A film that we count as having left this phase is 0.26 J/m² lower in r²SCAN+rVV10. Its faces have over 11 μC/cm² of uncancelled charge. Any faces with which it leaves its phase are passed over, so its faces needn't be those that it has at other thicknesses. The bare film that its change counts from is only metastable, 0.24 J/m² over one that has left the phase, in r²SCAN+rVV10.", "r²SCAN+rVV10": 2.46, "r²SCAN": 2.47, "PBEsol": 2.26, "LDA": 2.27}], "agreement": {"margin": 0.05, "all methods": {"on_each_member's_sign": {"agree": 2, "disagree": 0}, "on_each_pair's_order": {"agree": 1, "disagree": 0}}, "r²SCAN against r²SCAN+rVV10": {"on_each_member's_sign": {"agree": 2, "disagree": 0}, "on_each_pair's_order": {"agree": 1, "disagree": 0}, "mean_difference": 0.005, "mean_absolute_difference_as_percent_of_the_mean_size": 0.3, "mean_absolute_difference_in_changes_between_members_as_percent_of_their_mean_size": 1.0}, "PBEsol against r²SCAN+rVV10": {"on_each_member's_sign": {"agree": 2, "disagree": 0}, "on_each_pair's_order": {"agree": 1, "disagree": 0}, "mean_difference": -0.175, "mean_absolute_difference_as_percent_of_the_mean_size": 9.0, "mean_absolute_difference_in_changes_between_members_as_percent_of_their_mean_size": 5.0}, "LDA against r²SCAN+rVV10": {"on_each_member's_sign": {"agree": 2, "disagree": 0}, "on_each_pair's_order": {"agree": 1, "disagree": 0}, "mean_difference": -0.16, "mean_absolute_difference_as_percent_of_the_mean_size": 8.2, "mean_absolute_difference_in_changes_between_members_as_percent_of_their_mean_size": 5.9}}}, {"quantity": "the polar shift in the film's middle, as a percentage of the crystal's", "methods_and_checks": ["Single points, in VASP unless another code is named, on r²SCAN+rVV10 structures that the learned potential PET-MAD searched, at 0 K with static nuclei. One-shot HSE06 is HSE06's energy and levels on r²SCAN+rVV10's orbitals, without self-consistency. It hasn't been checked against measurements. A search with twice the effort, from another seed, found a lower form, by over 0.02 J/m², in 3 of 34 films with an ending or moved ions that keep their phase. The largest gain was 0.09 J/m², or 8% of their mean surface energy. The records give the forms so found, but a film with no such start may have missed as much."], "members": [{"member": "polar orthorhombic (Pca2₁), (011)", "note": "A film that we count as having left this phase is 0.04 J/m² lower in r²SCAN+rVV10. Its faces have over 11 μC/cm² of uncancelled charge. The bare film that its change counts from is only metastable, 0.37 J/m² over one that has left the phase, in r²SCAN+rVV10.", "r²SCAN+rVV10": 60.0}, {"member": "polar orthorhombic (Pca2₁), (101)", "note": "A film that we count as having left this phase is 0.26 J/m² lower in r²SCAN+rVV10. Its faces have over 11 μC/cm² of uncancelled charge. Any faces with which it leaves its phase are passed over, so its faces needn't be those that it has at other thicknesses. The bare film that its change counts from is only metastable, 0.24 J/m² over one that has left the phase, in r²SCAN+rVV10.", "r²SCAN+rVV10": 54.0}, {"member": "polar orthorhombic (Pca2₁), (110)", "r²SCAN+rVV10": 88.0}]}]}